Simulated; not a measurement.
{"property": "core-level binding energies and their shifts (XPS)", "surface": "Ir(111), with a quarter layer of O in fcc hollows (2×2)", "species": "SiCl4 (silicon tetrachloride), after a reaction on the surface. It is split into Cl3Si (bonded to the surface's Ir and O) and Cl (bonded to the surface's Ir). Within the adsorbate 1 Si–Cl bond opened. Within the slab 2 Ir–O bonds opened.", "structure_from": "r²SCAN+rVV10 in our DFT code relaxed it, after a search with a learned potential. That search was for the whole adsorbate and met this product on the way, so other products may lie lower, and the barrier to it wasn't calculated. In that functional it lies at -2.17 eV from the clean slab and the free adsorbate.", "series": ["Core levels of the products of the adsorption of the chlorosilanes on Ir(111), with a quarter layer of O in fcc hollows (2×2), changing the number of Cl", "Core levels of the products of the adsorption of the methylchlorosilanes on Ir(111), with a quarter layer of O in fcc hollows (2×2), changing the number of Cl", "Core levels of the products of the adsorption of the compounds SiX4 on Ir(111), with a quarter layer of O in fcc hollows (2×2), changing the ligands", "Core levels of the products of the adsorption of the compounds MCl4 on Ir(111), with a quarter layer of O in fcc hollows (2×2), changing the central atom M", "Core levels of the products of the adsorption of SiCl4 on metals with adsorbed O, changing the metal, with its usual cover of O"], "slab": "The slab was cut from the bulk crystal, with 4 atomic layers. The lowest 2 are held at the bulk's places. Here its cell has 64 Ir, 4 O, Si and 4 Cl in all, on 1.02 nm², which makes 0.98 of the added species per nm².", "definition": "A binding energy is the energy that takes one electron out of that atom's core shell, with the other electrons relaxed and the nuclei held, as in the main line of an X-ray photoelectron spectrum (XPS). It counts from the Fermi level. For a shift from a gas, the clean face's work function is added. A shift is this line less the other, so that a positive one is a higher binding energy. Its initial-state part is the change in the depth of the shell's Kohn–Sham level without a hole, and its final-state part is the rest, which is negative where the hole is better screened. Satellites, multiplets and vibrations are left out.", "method": "Plane-wave PAW DFT in VASP 6.6.1, in r²SCAN, RPBE and PBEsol, all on that one structure, with a cutoff of 450 eV, real-space projectors, Gaussian smearing of 0.15 eV, a shifted 3×3 mesh, and the Coulomb kernel cut off across the vacuum. The PAW files are Ir, O, Si_GW and Cl_GW. Each energy is the difference of two self-consistent total energies, with and without the hole (ΔSCF). The hole is spherical and has no spin, and the rest of the core is frozen. The runs have no spin. The electron goes to the Fermi level. Our own classical correction, for a charge and its mirror image with the calculated dipole, takes out the repulsion of the hole's periodic images. Charges are Bader's, from critic2, and count the hole's own. They're only a rough guide to a shift, since a hole makes its atom's basin swell, and the border between two atoms of one element moves easily. So a species' gain of Bader electrons overstates what the hole draws from the slab, most of all where its atom is bonded to the surface. A bond here is a distance within about 0.4 Å of the sum of two covalent radii.", "scale": "The calculation gives only differences, so each functional is made to match one measured line of each element, which no shift depends on: Si 2p3/2 at 107.1 eV in SiH4 gas (our estimate from the 107.3 eV that Ozaki et al., 2016 give for Si 2p, which we take for the doublet's centre); Cl 2p3/2 at 207.39 eV in HCl gas (as given by Beach, 1985); Ir 4f7/2 at 60.8 eV from the Fermi level in iridium (as given by the X-Ray Data Booklet); O 1s at 539.9 eV in H2O gas (as given by Ozaki et al., 2016).", "known_errors": "Our lab check was on faces of metals, clean and with atoms or small molecules. r²SCAN missed 19 measured shifts of the substrate's own top atoms by 0.07 eV on average, or 20% of their mean size (RPBE by 0.06 eV and PBEsol by 0.06 eV), and by 0.1 at most, and had the right sign in 15 of the 15 of 0.2 eV or more. It missed 34 binding energies by 0.20 eV on average, or 0.05% (RPBE by 0.26 eV and PBEsol by 0.27 eV), and by 0.7 at most. In a change of those from one species or surface to another it missed by 0.29 eV, or 23% of the changes' mean size. That met our own marks. It had no case like this one, with such a species on this sort of substrate, so these values' errors may be larger. On the molecules by which we chose the PAW files, r²SCAN's shifts differed on average from those of all-electron PySCF, whose whole core relaxes, by 0.18 eV for Si (7%; 6 molecules; 0.11 eV in the final-state part alone), 0.09 eV for Cl (3%; 7 molecules; 0.03 eV in the final-state part alone) and 0.03 eV for O (2%; 8 molecules; 0.05 eV in the final-state part alone). No all-electron calculation has tested the frozen core of Ir. In tests on Al, Cu or Ru, a line moved by 0.02 eV on average and 0.07 at most with the holes twice as far apart, at the same coverage (6 holes, in PBEsol); by 0.01 eV on average and 0.02 at most with a finer k-mesh (6 holes, in PBEsol); by 0.04 eV on average and 0.14 at most with a cutoff of 600 eV and exact projectors (6 holes, in r²SCAN). At the top of a tall species the holes' distance moved one by 0.11 eV. No thicker slab of a metal was tested. No shift of a surface species from a free molecule was checked against measurements, and such a one also has the error of the face's vacuum level. The lines are for this coverage, and include the field of the species in the other cells. In three PBEsol tests outside metals, a quarter of the coverage moved a line by 0.14 to 0.37 eV, or 14 to 27% of the species' change to the vacuum level. A line also depends on its structure: bonds 0.02 Å shorter moved one molecule's Hf 4f by 0.22 eV.", "substrate": {"about": "Its own lines are of a hole in a supercell of 64 atoms of the bulk crystal, at the slab's calculated lattice. The scales' crystals have lattices of their own, so even a pure metal's line can differ a little from the one that sets its scale.", "binding_energy_eV": {"Ir 4f7/2": {"r²SCAN": 60.81, "RPBE": 60.81, "PBEsol": 60.81}}, "clean_face's_work_function_eV": {"r²SCAN": 5.71, "RPBE": 5.47, "PBEsol": 5.73}, "work_function_with_the_species_in_r²SCAN_eV": 5.61}, "lines": [{"line": "Si 2p3/2", "atom": "Si1", "which_is": "Si in Cl3Si, bonded to 3 Cl, and to O of the surface", "atoms_like_it_with_itself": 1, "bond_lengths_ang": {"Cl": [2.02, 2.03, 2.13], "surface O": [1.57]}, "height_over_the_clean_face's_outermost_heavy_atom_ang": 1.9, "binding_energy_eV": {"r²SCAN": 102.15, "RPBE": 102.03, "PBEsol": 101.98}, "shifts": [{"from": "free SiCl4's Si bonded to 4 Cl", "eV": {"r²SCAN": -2.34, "RPBE": -2.42, "PBEsol": -2.27}, "initial-state_part_in_r²SCAN_eV": -0.4, "final-state_part_in_r²SCAN_eV": -1.94}], "in_r²SCAN": {"bader_charge_without_and_with_the_hole_e": [2.97, 2.53], "species'_gain_of_bader_electrons_with_the_hole": 0.67, "correction_for_the_hole's_images_already_included_eV": -0.08}}, {"line": "Cl 2p3/2", "atom": "Cl2", "which_is": "Cl, bonded to 2 Ir of the surface", "atoms_like_it_with_itself": 1, "bond_lengths_ang": {"surface Ir": [2.44, 2.44]}, "height_over_the_clean_face's_outermost_heavy_atom_ang": 0.8, "binding_energy_eV": {"r²SCAN": 198.08, "RPBE": 198.19, "PBEsol": 198.24}, "shifts": [{"from": "free SiCl4's Cl bonded to Si", "eV": {"r²SCAN": -2.92, "RPBE": -2.95, "PBEsol": -2.72}, "initial-state_part_in_r²SCAN_eV": 0.69, "final-state_part_in_r²SCAN_eV": -3.61}], "in_r²SCAN": {"bader_charge_without_and_with_the_hole_e": [-0.35, 0.03], "species'_gain_of_bader_electrons_with_the_hole": 0.63, "correction_for_the_hole's_images_already_included_eV": -0.01}}, {"line": "Cl 2p3/2", "atom": "Cl3", "which_is": "Cl in Cl3Si, bonded to Si, and to Ir of the surface", "atoms_like_it_with_itself": 1, "bond_lengths_ang": {"Si": [2.13], "surface Ir": [2.51]}, "height_over_the_clean_face's_outermost_heavy_atom_ang": 1.3, "binding_energy_eV": {"r²SCAN": 199.36, "RPBE": 199.39, "PBEsol": 199.37}, "shifts": [{"from": "free SiCl4's Cl bonded to Si", "eV": {"r²SCAN": -1.65, "RPBE": -1.75, "PBEsol": -1.59}, "initial-state_part_in_r²SCAN_eV": 1.04, "final-state_part_in_r²SCAN_eV": -2.69}], "in_r²SCAN": {"bader_charge_without_and_with_the_hole_e": [-0.63, -0.06], "species'_gain_of_bader_electrons_with_the_hole": 0.47, "correction_for_the_hole's_images_already_included_eV": -0.05}}, {"line": "Cl 2p3/2", "atom": "Cl4", "which_is": "Cl in Cl3Si, bonded to Si", "atoms_like_it_with_itself": 2, "bond_lengths_ang": {"Si": [2.03]}, "height_over_the_clean_face's_outermost_heavy_atom_ang": 2.4, "binding_energy_eV": {"r²SCAN": 199.35, "RPBE": 199.4, "PBEsol": 199.34}, "shifts": [{"from": "free SiCl4's Cl bonded to Si", "eV": {"r²SCAN": -1.66, "RPBE": -1.74, "PBEsol": -1.62}, "initial-state_part_in_r²SCAN_eV": 0.11, "final-state_part_in_r²SCAN_eV": -1.77}], "in_r²SCAN": {"bader_charge_without_and_with_the_hole_e": [-0.73, -0.01], "species'_gain_of_bader_electrons_with_the_hole": 0.41, "correction_for_the_hole's_images_already_included_eV": -0.16}}, {"line": "Ir 4f7/2", "atom": "Ir5", "which_is": "surface Ir bonded to 9 Ir, and to Cl of the species", "atoms_like_it_with_itself": 3, "bond_lengths_ang": {"Ir": "2.67 to 2.78", "species Cl": [2.44]}, "height_over_the_clean_face's_outermost_heavy_atom_ang": -1.2, "binding_energy_eV": {"r²SCAN": 60.39, "RPBE": 60.4, "PBEsol": 60.42}, "shifts": [{"from": "the substrate's own line", "eV": {"r²SCAN": -0.42, "RPBE": -0.41, "PBEsol": -0.39}, "initial-state_part_in_r²SCAN_eV": -0.43, "final-state_part_in_r²SCAN_eV": 0.01}], "in_r²SCAN": {"bader_charge_without_and_with_the_hole_e": [0.08, -0.08], "range_of_the_like_atoms'_initial-state_shifts_from_this_one_eV": [0.0, 0.18], "correction_for_the_hole's_images_already_included_eV": 0.0}}, {"line": "O 1s", "atom": "O6", "which_is": "surface O bonded to Ir, and to Si of the species", "atoms_like_it_with_itself": 1, "bond_lengths_ang": {"Ir": [2.04], "species Si": [1.57]}, "height_over_the_clean_face's_outermost_heavy_atom_ang": 0.8, "binding_energy_eV": {"r²SCAN": 529.86, "RPBE": 529.91, "PBEsol": 530.06}, "in_r²SCAN": {"bader_charge_without_and_with_the_hole_e": [-1.35, -0.84], "correction_for_the_hole's_images_already_included_eV": -0.04}}], "agreement_of_the_functionals": {"shifts_whose_sign_they_agree_on": 5, "shifts_whose_sign_they_disagree_on": 0, "their_mean_span": "0.13 eV, or 7% of the shifts' mean size"}, "clean_face's_top_atoms'_binding_energies_in_r²SCAN_eV": ["O bonded to 3 Ir, 0.0 Å deep: 530.22", "Ir bonded to O and 9 Ir, 1.2 Å deep: 60.71", "Ir bonded to 9 Ir, 1.3 Å deep: 60.08", "Ir bonded to 12 Ir, 3.4 Å deep: 60.88"], "structure": {"about": "In Å, with z along the outward normal. The atoms with lines are numbered, and the rest of the species and the slab's nearest atoms follow.", "cell_ang": [[10.844, 0.0, 0.0], [-5.422, 9.391, 0.0], [0.0, 0.0, 22.0]], "atoms": ["Si1 0.00 0.00 0.00", "Cl2 -3.38 -1.79 -1.13", "Cl3 0.72 -1.90 -0.63", "Cl4 1.63 1.10 0.48", "Ir5 -4.72 -1.81 -3.17", "O6 -0.90 0.60 -1.14", "Cl -1.05 -0.39 1.68", "Ir -0.67 0.54 -3.16", "Ir -2.06 -1.85 -3.18", "Ir 0.66 -1.83 -3.13", "Ir -6.08 -1.07 -5.36", "Ir -3.39 -1.06 -5.38", "Ir -3.42 0.56 -3.23", "Ir -4.75 -3.40 -5.38", "Ir -7.44 -1.90 -3.14", "Ir -6.07 0.55 -3.14", "Ir -6.15 -4.17 -3.12", "Ir -3.35 -4.24 -3.18", "Ir -2.04 2.85 -3.21", "O -7.44 -0.29 -1.91", "O 0.69 -4.95 -1.90", "Ir 0.69 2.84 -3.15", "O -4.76 -4.97 -1.89", "Ir 2.02 0.55 -3.15"]}, "run_times": ["the ground state of a slab in VASP, in PBEsol and then RPBE and then r²SCAN (73 atoms): 1,792 s on 16 vCPUs (AMD EPYC).", "a core hole of a slab in VASP, in PBEsol and then RPBE and then r²SCAN, 6 runs (73 atoms): 1,599 to 3,528 s each on 16 vCPUs (AMD EPYC, Intel Xeon)."]}